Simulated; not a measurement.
{"molecule": "Hf(SH)2", "what": "The cross section and rate for the ionisation of bis(sulfanyl)hafnium by electrons, with its polarisability, in the gas", "formula": "H2HfS2", "ligands": {"SH": "sulfanyl"}, "about": "Each species is calculated as one molecule in vacuum, in its lowest form found. Molecules are chosen to fill series, and some have never been made.", "series": ["The ions of M(SH)2, in the gas", "The ions of HfX2, in the gas", "The ions of Hf(SH)ₙ, in the gas"], "method": {"structure": "The lowest form found of the neutral, a singlet, from starts that the learned potential OrbMol-v2 proposed. It was relaxed in ωB97X-D3(BJ), in PySCF.", "cross_section": "The binary-encounter-Bethe (BEB) model of Kim and Rudd (Phys. Rev. A 50, 3954), a formula with no fitted constant, on the binding and kinetic energies of Hartree–Fock orbitals from PySCF 2.15.1. Those are in def2-TZVP. The level with the largest share (88%) of the orbital that ωB97X-D3(BJ)'s ion lacks is moved to ωB97M-V's vertical ionisation energy, as is any that lies above that, and the others keep Hartree–Fock's energies, which are often too deep. The rates depend strongly on those levels, so they're rougher than the peak. It's the total over all the ions that a collision gives, but leaves out excitation followed by autoionisation. Orbitals of like energies are listed together. Atoms beyond Ne have that basis uncontracted, and SBKJC core potentials, after Huo and Kim (Chem. Phys. Lett. 319, 576). Ionisation from those cores is left out.", "on_G₀W₀'s_levels": "The same sum, on ωB97X-D3(BJ)'s orbitals in that basis, with their binding energies from PySCF's G₀W₀ (density-fitted, by analytic continuation), and with no level moved. Each estimates a band of the photoelectron spectrum, without spin–orbit coupling, though beyond about 20 eV a real band often breaks up into satellites. Levels that DFT puts deeper than 40 eV only keep DFT's energies, and are marked so. A level's make-up is Löwdin's, in the free atoms' orbitals. Each spin has levels of its own, which only roughly stand for the ion's multiplets.", "dipole_and_polarisability": "ωB97M-V without its VV10 term, in PySCF, with all electrons in x2c-TZVPPall and diffuse functions. The polarisability is the electronic part alone, from the dipole in small static fields."}, "checks_against_measurements": ["On 1 measured peak cross section of a transition metal's compound, BEB on Hartree–Fock's levels is off by 0.30 Å² (2.0%), but that is too few to judge. BEB on G₀W₀'s levels is off by 9.7%.", "The rates, and the cross sections away from the peak, aren't checked.", "On 23 measured first photoelectron bands of transition metals' compounds (mostly closed shells), G₀W₀ is off by a mean of 0.25 eV (2.6%) and at most 0.7 eV, which passes the limit of 5% that was set beforehand. Their deeper levels aren't checked.", "On 16 measured polarisabilities (of hydrides, halides, three metallocenes and OsO4), ωB97M-V is off by a mean of 0.31 Å³ (3.6%), which passes the limit of 6% that was set beforehand, as do its trends. It had no case like this one, so this counts as unchecked."], "vertical_ionisation_energy_eV": {"ωB97M-V": 7.64, "PBE0-D3(BJ)": 7.46, "r²SCAN-D4": 7.49, "B2GP-PLYP-D3(BJ)": 7.49, "CCSD(T)": 7.66}, "Hartree–Fock_orbitals_[binding_eV,kinetic_eV,electrons]": [[8.0, 21.4, 2, "moved to the ionisation energy"], [10.4, 17.1, 2], [10.8, 17.3, 2], [10.9, 22.2, 2], [12.5, 20.4, 2], [14.8, 17.9, 4], [25.5, 13.6, 2], [26.1, 12.2, 2], [45.1, 43.8, 3], [45.8, 42.9, 3], [82.1, 33.1, 2]], "BEB_cross_section_Å²": {"8 eV": 0.115, "10 eV": 0.769, "12 eV": 1.92, "15 eV": 4.13, "20 eV": 7.45, "30 eV": 11.0, "50 eV": 13.1, "70 eV": 13.1, "100 eV": 12.1, "200 eV": 9.02, "500 eV": 5.06, "1000 eV": 3.01}, "its_peak": {"eV": 58, "Å²": 13.2}, "BEB_rate_coefficient_for_Maxwellian_electrons_m³_per_s": {"kT = 2 eV": {"value": 1e-15, "with_the_methods'_highest_and_lowest_ionisation_energies": [1e-15, 1.1e-15]}, "kT = 3 eV": {"value": 6.1e-15, "with_the_methods'_highest_and_lowest_ionisation_energies": [6e-15, 6.4e-15]}, "kT = 5 eV": {"value": 3e-14, "with_the_methods'_highest_and_lowest_ionisation_energies": [3e-14, 3.1e-14]}, "kT = 10 eV": {"value": 1.2e-13, "with_the_methods'_highest_and_lowest_ionisation_energies": [1.2e-13, 1.2e-13]}}, "on_G₀W₀'s_levels": {"G₀W₀_levels_[binding_eV,kinetic_eV,electrons,make-up]": [[7.4, 19.5, 1, "50% Hf 6s, 45% Hf 5d"], [7.4, 19.8, 1, "47% Hf 5d, 46% Hf 6s"], [10.1, 17.5, 2, "96% S 3p"], [10.4, 22.5, 2, "91% S 3p"], [10.5, 18.0, 2, "77% S 3p, 22% Hf 5d"], [11.9, 20.6, 2, "77% S 3p"], [14.1, 18.1, 4, "54% S 3p, 24% H 1s"], [21.9, 13.6, 2, "75% S 3s, 21% H 1s"], [22.3, 12.3, 2, "65% S 3s"], [42.0, 43.5, 6, "99% Hf 5p", "DFT's"], [74.4, 33.7, 2, "99% Hf 5s", "DFT's"]], "BEB_cross_section_Å²": {"8 eV": 0.224, "10 eV": 0.961, "12 eV": 2.4, "15 eV": 4.91, "20 eV": 8.4, "30 eV": 12.3, "50 eV": 14.4, "70 eV": 14.2, "100 eV": 13.1, "200 eV": 9.7, "500 eV": 5.4, "1000 eV": 3.21}, "its_peak": {"eV": 56, "Å²": 14.4}, "BEB_rate_coefficient_for_Maxwellian_electrons_m³_per_s": {"kT = 2 eV": 1.3e-15, "kT = 3 eV": 7.3e-15, "kT = 5 eV": 3.4e-14, "kT = 10 eV": 1.4e-13}, "agreement": "Its first level, at 7.37 eV, is 3% below ωB97M-V's vertical ionisation energy without its spin–orbit shift. Its peak is 9% above that on Hartree–Fock's levels, and its rate at kT = 3 eV is 21% above theirs."}, "in_ωB97M-V": {"dipole_moment_D": 1.46, "mean_polarisability_Å³": 15.8}, "atoms_in_ωB97X-D3(BJ)_Å": "Hf 0.000 0.000 0.000; S 2.363 0.006 -0.266; H 2.176 -1.231 0.278; S -2.070 1.145 -0.240; H -2.495 -0.033 0.304", "run_times": ["ωB97X-D3(BJ) relaxations of a neutral species, with its vibrations, and its single points in four functionals and with spin–orbit coupling, and its ions at that structure, its Hartree–Fock orbitals and its dipole in small fields, in PySCF (5 atoms): 964 s on 4 vCPUs (AMD EPYC).", "ωB97X-D3(BJ) single points of a neutral and its cation, with the neutral's Hartree–Fock orbitals and G0W0 levels, in PySCF (5 atoms): 67 s on 4 vCPUs (AMD EPYC)."]}